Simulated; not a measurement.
{"formula": "ZrCl4", "space_group": "P2/c", "property": "a calculation that gave no result", "of": "relaxed structure and ground state", "method": {"name": "AM05", "program": "VASP 6.6.1", "in_general": "The crystal is relaxed with density functional theory in VASP, a plane-wave PAW code, using AM05, a GGA functional, with spin. DFT starts from a learned potential's guess (PET-MAD or PET-OMat) where that lies near the starting structure, and from the starting structure too where the guess goes far. A few collinear magnetic orders are tried wherever a moment survives, and the relaxation keeps the starting symmetry unless such an order lowers it. All this is at 0 K, for perfectly ordered crystals, without zero-point energy, spin–orbit coupling, a Hubbard U or long-range dispersion forces. VASP gives the energies, forces and stresses, and our own optimiser moves the atoms and the cell, with the stress corrected for the finite cutoff.", "caveats": ["A structure of 1931 has it as cubic. This is the accepted monoclinic one, with chains of octahedra."]}, "notes": ["Its times may leave out other runs that it had begun."], "structure": {"relaxed_in": null, "starting_structure": "a measured one from the Crystallography Open Database", "before_relaxation": {"space_group": "P2/c", "cell": {"a": 6.361, "b": 7.407, "c": 6.256, "beta": 109.3}, "sites": [["Zr", "2e", 0, 0.1641, 0.25], ["Cl", "4g", 0.2263, 0.1076, 0.9978], ["Cl", "4g", 0.2552, 0.3629, 0.4795]]}}, "notes_on_the_results": {"notes": ["The electrons did not reach self-consistency."]}, "run_times": {"this_calculation": ["VASP, AM05 single point, with its SCF unconverged, 2 runs (10 atoms, 16 k-points, spin-polarised, light settings): 7.0 to 7.5 min each on 16 vCPUs (Intel Xeon).", "VASP, check of an input that wasn't run, unfinished: 2 s on 16 vCPUs (AMD EPYC).", "Together these used 3.9 vCPU-hours."]}}